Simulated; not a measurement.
{"formula": "NaMg2RuH7", "space_group": "P6_3/mmc", "property": "electric field gradients and quadrupole couplings", "method": {"name": "r²SCAN", "program": "dft", "known_error": "In our tests on 74 crystals, 83 quadrupole couplings of various elements lay typically 10% from the measured ones, and within 25% four times in five, though small ones can be far off."}, "notes": ["The gradients are for atoms at rest. Vzz is the tensor's principal value of largest size. A coupling is the size of eQVzz/h, for the isotope's tabulated quadrupole moment Q (Stone, IAEA, INDC(NDS)-0833, 2021). A site's number counts its element's sites in the structure's order.", "Our tests had no ²H.", "The remaining notes are on the crystal's structure and ground state.", "The gap in r²SCAN is typically 20 to 30% too narrow, by our tests."], "structure": {"cell": {"a": 4.643, "c": 11.606}, "sites": [["Na", "2b", 0, 0, 0.25], ["Mg", "4f", "1/3", "2/3", 0.0744], ["Ru", "2a", 0, 0, 0], ["H", "2c", "1/3", "2/3", 0.25], ["H", "12k", 0.1684, 0.3368, 0.5855]], "relaxed_in": "r²SCAN", "starting_structure": "a guess, made by putting other elements into another crystal's structure, and relaxing or resizing it with learned potentials"}, "values": {"sites": {"Na": {"Vzz_1e21_V_per_m2": -2.49, "asymmetry": 0.0, "Vzz_axis": "along c", "isotope": "23Na", "quadrupole_coupling_size_MHz": 6.26, "highest_NQR_line_MHz": 3.13}, "Mg": {"Vzz_1e21_V_per_m2": 0.46, "asymmetry": 0.0, "isotope": "25Mg", "quadrupole_coupling_size_MHz": 2.23, "highest_NQR_line_MHz": 0.669}, "Ru": {"Vzz_1e21_V_per_m2": 0.96, "asymmetry": 0.0, "isotope": "101Ru", "quadrupole_coupling_size_MHz": 10.7, "highest_NQR_line_MHz": 3.21}, "H1": {"Vzz_1e21_V_per_m2": 0.49, "asymmetry": 0.0, "isotope": "2H", "quadrupole_coupling_size_MHz": 0.034, "highest_NQR_line_MHz": 0.026}, "H2": {"Vzz_1e21_V_per_m2": 0.96, "asymmetry": 0.01, "isotope": "2H", "quadrupole_coupling_size_MHz": 0.066, "highest_NQR_line_MHz": 0.05}}}, "ground_state": {"method": "r²SCAN", "program": "dft", "energy_above_hull_meV_per_atom": 4, "magnetic_order": "none"}, "run_times": {"this_property": ["r²SCAN single point with electric field gradients (22 atoms, 256 k-points): 14 s on 4 vCPUs (Intel Xeon)."]}}